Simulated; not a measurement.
{"formula": "Y7Au2Te2", "space_group": "Imm2", "property": "surface energy and work function", "of": {"face": "(0 1 1)", "terminations": ["Y, with Y at 0.14 Å and Te at 0.39 Å beneath it as cut", "Y, with Y at 0.69 Å and Te at 1.04 Å beneath it as cut"]}, "method": {"name": "r²SCAN on a slab", "program": "dft", "known_error": "In our r²SCAN tests on four faces of Fe and Ni, work functions were 0.25 to 1.0 eV too low, and Fe's mean surface energy matched measurement; other magnets' are untested."}, "notes": ["Those differ slightly, which adds to the error of any difference between the runs, and can by itself fail a check.", "The slab was started in the crystal's magnetic order, and no other was tried at the face.", "The surface stress is rough: in our test on one face of a metal, it went from 0.8 to 1.9 N/m with the mesh and the thickness.", "The slab's two sides differ, so its energy and stress are their means, and any pair of numbers is in the order of the terminations.", "The slab is bare and stoichiometric. A learned potential (PET-OMat) chose its cut and starting positions, from which r²SCAN relaxed it, with its middle held. A reconstruction may have been missed, and no other thickness was tried.", "The values leave out spin–orbit coupling."], "caution": "The crystal's structure or ground state is in some doubt; see the notes after the results.", "values": {"mean_surface_energy_J_per_m2": 0.77, "work_function_eV": [2.82, 2.72], "mean_tensile_surface_stress_averaged_over_directions_N_per_m": 0.8, "outer_atoms_move_out_from_slab_middle_A": [{"Y": -0.1}, {"Y": -0.16}]}, "structure": {"cell": {"a": 4.055, "b": 15.596, "c": 9.824}, "sites": [["Y", "2a", 0, 0, 0], ["Y", "4d", 0, 0.1252, 0.4123], ["Y", "4d", 0, 0.3153, 0.6193], ["Y", "4d", 0, 0.3589, 0.261], ["Au", "4d", 0, 0.2383, 0.9219], ["Te", "2a", 0, 0, 0.6624], ["Te", "2b", 0, 0.5, 0.7567]], "relaxed_in": "r²SCAN", "starting_structure": "a calculated one from the Materials Cloud three-dimensional crystals database, as copied in the data set Massive Atomic Diversity", "slab": {"atoms": 22, "thickness_A": 16.6, "surface_cell": {"a": 4.06, "b": 9.44, "gamma": 77.6}}}, "ground_state": {"method": "r²SCAN", "program": "dft", "energy_above_hull_meV_per_atom": 0, "magnetic_order": "ferromagnetic", "kind_of_order_is_decided_in_this_method": false}, "notes_on_the_results": {"notes": ["The cut breaks 10.7 Y–Y (3.64 to 3.66 Å), 8.0 Y–Te (3.14 to 3.20 Å) and 2.7 Y–Au (3.21 Å) bonds per nm², besides 2.7 Y–Au (3.83 Å) contacts, for the two new faces together.", "The remaining notes are on the crystal's structure and ground state.", "Learned potentials relaxed some other structures of this formula and put them higher, and DFT didn't calculate them, so one may still be lower.", "The magnetic order is undecided, since a rougher run with opposed spins, which are slight within the atomic spheres, ended near or below parallel spins and wasn't followed up. DFT often gives a metal weak moments that the real one lacks, so this one's may not be real."]}, "run_times": {"this_property": ["The learned potential PET-OMat, first guess at the structure, which DFT may not use (11 atoms): 10 s on 4 vCPUs (AMD EPYC).", "The learned potential PET-OMat, screening and relaxations of candidate slabs, 3 runs (at most 96 atoms): from 35 s (1 face) to 3.4 min (15 faces) on 16 vCPUs (AMD EPYC), summing to 4.8 min.", "r²SCAN relaxation in a fixed cell, 3 runs (spin-polarised, cell with vacuum): from 4.5 min (22 atoms, 36 k-points, 4 steps) to 14 min (44 atoms, 18 k-points, 6 steps) on 16 vCPUs (AMD EPYC), summing to 28 min.", "r²SCAN single point, 6 runs (spin-polarised): from 4.4 min (11 atoms, 672 k-points) to 9.4 min (44 atoms, 42 k-points, cell with vacuum) on 16 vCPUs (AMD EPYC), summing to 43 min.", "r²SCAN relaxation in a fixed cell, with its SCF unconverged (66 atoms, 12 k-points, spin-polarised, cell with vacuum, 1 step): 4.1 h on 16 vCPUs (AMD EPYC).", "r²SCAN relaxation in a fixed cell (66 atoms, 12 k-points, spin-polarised, cell with vacuum, 5 steps): 4.4 h on 32 vCPUs (Intel Xeon).", "r²SCAN single point, 2 runs (spin-polarised): 4.9 min (11 atoms, 768 k-points) and 11 min (66 atoms, 24 k-points, cell with vacuum) on 16 vCPUs (AMD EPYC).", "Together these used 231 vCPU-hours.", "These runs were for 4 cuts of its faces together."]}}